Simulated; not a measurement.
{"formula": "PtCr2O6", "space_group": "Pnnm", "property": "lattice thermal conductivity", "of": {"temperature_K": 600}, "method": {"name": "the phonons' Boltzmann equation with three-phonon, four-phonon and isotope scattering but none by electrons or spins, and wave-like tunnelling between branches, on forces from r²SCAN+U", "program": "The DFT code, phono3py 4.13 and FourPhonon 1.3, with our own scripts for the force constants", "known_error": "In our test on six metals, against the lattice's part in published calculations that have the electrons' scattering, three came within 15% and three were about 2 to 4 times too high, and four carbides and nitrides that we checked for their high values were 4 to 9 times too high."}, "notes": ["The conductivity is a mean over directions, for the perfect lattice as it is at 0 K, whether or not that survives to this temperature.", "The force constants were fitted to the forces in 78 randomly displaced supercells, without the long-range forces of Born charges, which need a gap.", "The forces are those of the ferromagnetic state that was calculated, at 0 K. Heat that the spins carry is left out, and so is their scattering of phonons. That scattering would lower the lattice's part, above all where the spins are disordered.", "The strongest bonds set the cubic forces' share, which says little of a loosely held atom.", "The carriers' medians are weighted by the heat that each mode carries, and that of the free path needn't be the product of the other two. These medians follow whichever modes still carry the heat, so more scattering can raise them.", "Branches are counted from the lowest at each wavevector.", "The phonons' mesh has 405 wavevectors, and a listed mode's share of the heat is that of all its equivalent wavevectors together. The modes nearest Γ also stand for the longer waves that the mesh misses, so their shares, and those of the lowest frequencies, depend on the mesh.", "Tunnelling between branches is in the conductivity, and is left out of the shares of the heat and of the medians.", "The crystal is taken as perfectly ordered, and any mixing of its elements on one kind of site, as in a solid solution, would usually lower the conductivity, and greatly if their masses differ widely.", "An element's sites are numbered in the order in which the structure lists them.", "The heat capacity and the diffusivity too are the vibrations' alone.", "The supercells' electrons are smeared by 0.2 eV, which weakens any anomaly that comes from the Fermi surface.", "Wavevectors q are in the reciprocal axes of the conventional cell.", "The values leave out spin–orbit coupling.", "The remaining notes are on the crystal's structure and ground state.", "r²SCAN+U can choose the wrong magnetic order, or give one to a crystal that really has none."], "caution": "Some of these results are doubtful; see the notes after them.", "values": {"conductivity_W_per_m_K": 12, "conductivity_by_axis_W_per_m_K": {"a": 7.6, "b": 15, "c": 13}, "isotopically_pure_conductivity_W_per_m_K": 12, "conductivity_in_100_nm_grains_W_per_m_K": 7.4, "conductivity_by_axis_within_one_100_nm_grain_W_per_m_K": {"a": 4.6, "b": 10, "c": 7.7}, "frequency_below_which_heat_is_carried_in_100_nm_grains_cm-1": {"50%": 100, "90%": 252}, "percent_of_heat_by_the_lowest_three_branches_in_100_nm_grains": 62, "lattice_thermal_diffusivity_mm2_per_s": 3.3, "isochoric_heat_capacity_MJ_per_m3_K": 3.62, "heat_carriers": {"median_free_path_nm": 47, "median_speed_km_per_s": 3.3, "median_lifetime_ps": 12, "percent_of_heat_capacity_that_carries_half_the_heat": 0.9}, "frequency_below_which_heat_is_carried_cm-1": {"50%": 76, "90%": 206}, "percent_of_heat_by_frequency_cm-1": {"0 to 50": 23, "50 to 100": 43, "100 to 150": 20, "150 to 200": 4, "200 to 250": 4, "250 to 300": 2, "over 300": 4}, "percent_of_heat_by_branch": {"1": 26, "2": 24, "3": 24, "4": 4, "5": 7, "6": 2, "7 to 54": 12}, "modes_that_carry_the_most_heat": [{"branch": 1, "at": "q = (1/9, 1/9, 0)", "equivalent_wavevectors": 4, "frequency_cm-1": 35, "speed_km_per_s": 3.2, "lifetime_ps": 97, "percent_of_heat": 2.9}, {"branch": 3, "at": "q = (0, 0, 1/5)", "equivalent_wavevectors": 2, "frequency_cm-1": 58, "speed_km_per_s": 6.9, "lifetime_ps": 33, "percent_of_heat": 2.9}, {"branch": 2, "at": "q = (0, 1/9, 0)", "equivalent_wavevectors": 2, "frequency_cm-1": 29, "speed_km_per_s": 4.0, "lifetime_ps": 110, "percent_of_heat": 2.7}, {"branch": 3, "at": "q = (1/9, 0, 0)", "equivalent_wavevectors": 2, "frequency_cm-1": 40, "speed_km_per_s": 4.7, "lifetime_ps": 62, "percent_of_heat": 2.5}, {"branch": 3, "at": "q = (0, 1/9, 0)", "equivalent_wavevectors": 2, "frequency_cm-1": 52, "speed_km_per_s": 7.1, "lifetime_ps": 32, "percent_of_heat": 2.5}, {"branch": 2, "at": "q = (0, 0, 1/5)", "equivalent_wavevectors": 2, "frequency_cm-1": 32, "speed_km_per_s": 4.0, "lifetime_ps": 80, "percent_of_heat": 2.3}, {"branch": 1, "at": "q = (1/9, 1/9, 1/5)", "equivalent_wavevectors": 8, "frequency_cm-1": 40, "speed_km_per_s": 3.2, "lifetime_ps": 38, "percent_of_heat": 2.1}, {"branch": 3, "at": "q = (0, 1/9, 1/5)", "equivalent_wavevectors": 4, "frequency_cm-1": 75, "speed_km_per_s": 6.6, "lifetime_ps": 16, "percent_of_heat": 2.1}], "heat_capacity_weighted_anharmonic_linewidth_percent_of_frequency": 1.6, "cubic_forces_at_classical_thermal_displacements_percent_of_harmonic": 18, "four_phonon_percent_of_heat_carrying_phonons_scattering": 4, "tunnelling_percent_of_conductivity": 3}, "structure": {"cell": {"a": 4.461, "b": 5.151, "c": 8.176}, "sites": [["Pt", "2a", 0, 0, 0], ["Cr", "4f", 0, 0.5, 0.1859], ["O", "4g", 0.2011, 0.3438, 0], ["O", "8h", 0.2366, 0.8254, 0.1724]], "relaxed_in": "r²SCAN+U (U = 1 eV on Cr)", "starting_structure": "a calculated one from the Alexandria database"}, "ground_state": {"method": "r²SCAN+U", "program": "dft", "energy_above_hull_meV_per_atom": 63, "magnetic_order": "ferromagnetic"}, "notes_on_the_results": {"notes": ["In r²SCAN+U the crystal has no gap, or one of under 0.1 eV. Heat that electrons carry, which is most of a good metal's, is left out, and so is their scattering of phonons. In our test, InAs, InSb and black phosphorus, whose calculated gaps are under 0.1 eV, came within 13% of their measured conductivities. Cu, TiC and θ-TaN came within 15% of the lattice's part in published calculations that have that scattering, but W was 4 times as high. Al was about 2 to 3.5 times as high as published even without it. TiN, HfN, TaC and NbC, which were checked for their high values, were 4 to 9 times as high as published lattice parts.", "The conductivity would be 4% higher without four-phonon scattering, and unchanged in the relaxation-time approximation.", "Our own correction for the longest sound waves, which phono3py's mesh samples poorly, gives 14% of the conductivity.", "The grains' walls are taken to scatter every phonon. The conductivity in grains includes 0.39 W/(m K) of tunnelling, which was calculated again with the walls' scattering added to the modes' widths. The values by axis within one grain include tunnelling.", "Tunnelling isn't calculated again for the mean values without four-phonon scattering and with one isotope of each element, but is held at 0.39 W/(m K).", "By the fitted force constants, the lowest optical mode at Γ is 133 cm⁻¹, moving the atoms mostly along a, with 53% of its kinetic energy on Cr and 47% on O (44% on O2); and the lowest mode of the waves that double the cell, at q = (0, 0, 1/2), is 68 cm⁻¹, moving the atoms mostly along a, with 48% of its kinetic energy on Pt, 26% on Cr and 25% on O (20% on O2). A mode can be low because its atoms are heavy, so these shares needn't show which atom is held most loosely.", "A separate calculation of its harmonic spectrum, by frozen waves, found no imaginary mode at its own wavevectors.", "The remaining notes are on the crystal's structure and ground state.", "The gap depends on the magnetic order: on the k-points of the final runs in r²SCAN+U, an order with opposed spins at +18.1 meV per Cr has a gap of about 0.6 eV, where the given order has none.", "The crystal comes out as a metal with its U, which suits insulators: a U favours moments, and an order of charges or orbitals that would open a gap can be missed."]}, "run_times": {"this_property": ["Drawing of randomly displaced supercells: 2 s on 4 vCPUs (AMD EPYC).", "r²SCAN+U single point, 82 runs (spin-polarised): from 43 s (54 atoms, 36 k-points) to 7.0 min (90 atoms, 4×4×4 k-mesh) on 16 vCPUs, summing to 3.1 h.", "phono3py and FourPhonon, phonon Boltzmann transport with three-phonon scattering and randomly sampled four-phonon processes, after a fit of force constants to given forces (18 atoms, 405 three-phonon q-points): 2.5 min on 16 vCPUs (Intel Xeon).", "Together these used 50 vCPU-hours."]}}